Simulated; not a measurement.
{"formula": "SrPdSnSb", "space_group": "Cmcm", "property": "relaxed structure and formation energy", "method": {"name": "r²SCAN+rVV10", "program": "dft"}, "notes": ["A learned potential took the relaxation's first steps, and DFT finished it. No distortion of lower symmetry was looked for, except any that an order of spins or orbitals brings, so the crystal may be unstable against one.", "The values with spin–orbit coupling rest on a further run, with no atom moved. All the others leave it out.", "The hull is built from a list of measured and predicted phases of these elements, in the same method. Most of those were relaxed by a learned potential and then loosely by DFT, which in a few left the potential's cell as it was.", "In our tests the cohesive energies of 22 transition metals missed by 0.4 eV per atom on average, and a compound carries its elements' errors in proportion.", "The states at the Fermi level are averaged over about 0.1 eV.", "Our list of phases has no other structure of this formula, so none was compared."], "structure": {"cell": {"a": 4.568, "b": 19.273, "c": 4.737}, "sites": [["Sr", "4c", 0, 0.1056, 0.25], ["Pd", "4c", 0, 0.3221, 0.25], ["Sn", "4c", 0, 0.7475, 0.25], ["Sb", "4c", 0, 0.4573, 0.25]], "relaxed_in": "r²SCAN+rVV10", "before_relaxation": {"source": "a calculated one, made by putting other elements into a structure from the Materials Project or the Crystallography Open Database and relaxing it with the learned potential PET-OMat", "space_group": "Cmcm", "cell": {"a": 4.6, "b": 19.626, "c": 4.799}, "sites": [["Sr", "4c", 0, 0.1059, 0.25], ["Pd", "4c", 0, 0.323, 0.25], ["Sn", "4c", 0, 0.7471, 0.25], ["Sb", "4c", 0, 0.4563, 0.25]]}}, "values": {"formation_energy_eV_per_atom": -0.789, "energy_above_hull_meV_per_atom": 58, "cohesive_energy_eV_per_atom": 3.95, "band_gap_eV": 0.0, "states_at_fermi_level_per_eV_per_atom": 0.45, "unenhanced_sommerfeld_coefficient_mJ_per_K2_per_mol_of_atoms": 1.05, "density_g_per_cm3": 6.92, "volume_Å3_per_atom": 26.06, "magnetic_order": "none", "formation_energy_with_spin_orbit_eV_per_atom": -0.788, "band_gap_with_spin_orbit_eV": 0.0, "states_at_fermi_level_with_spin_orbit_per_eV_per_atom": 0.44, "dimensions_of_bonding": 3, "is_polar": false, "nearest_neighbours_Å": {"Pd–Sb": 2.6, "Pd–Sn": 2.7, "Sr–Sb": 3.51}, "neighbours": {"Sr": "6 Sb (4 at 3.51 and 2 at 3.66 Å), 4 Sn (2 at 3.56 and 2 at 3.69 Å) and 4 Pd at 3.57 Å", "Pd": "1 Sb at 2.60 Å, 4 Sn (2 at 2.70 and 2 at 2.72 Å) and 4 Sr at 3.57 Å", "Sn": "4 Pd (2 at 2.70 and 2 at 2.72 Å), 4 Sn at 3.29 Å and 4 Sr (2 at 3.56 and 2 at 3.69 Å) [distorted cuboctahedron]", "Sb": "1 Pd at 2.60 Å, 2 Sb at 2.89 Å and 6 Sr (4 at 3.51 and 2 at 3.66 Å)"}, "lowest_mixture_of_other_formulas": [{"formula": "PdSn", "space_group": "Pnma", "share_of_atoms": 0.5, "formation_energy_eV_per_atom": -0.533, "structure_is_from": "the Materials Project"}, {"formula": "SrSb", "space_group": "P-62m", "share_of_atoms": 0.5, "formation_energy_eV_per_atom": -1.161, "structure_is_by_analogy": true}], "energy_above_that_mixture_meV_per_atom": 58}, "notes_on_the_results": {"notes": ["The formation energy is relative to fcc Sr (ferromagnetic in r²SCAN+rVV10, unlike the real metal; the moments lower that metal by about 8 meV per Sr atom), fcc Pd (ferromagnetic in r²SCAN+rVV10, unlike the real metal; the moments lower that metal by about 10 meV per Pd atom), grey Sn and rhombohedral Sb.", "No lower state came from starting with parallel or opposed spins."], "on_the_method": {"known_error": "On compounds with a large volume per atom in our tests, it missed measured formation enthalpies by 0.06 eV per atom and volumes by 1.7% on average. Its competing phases and elements may have used any of our builds. Put on one zero, their energies agreed within 0.13 meV per atom in nine of ten, but about one magnetic run in fifty ended in another state."}}, "run_times": {"relaxation_and_ground_state": ["The learned potential PET-MAD, first guess at the structure, which DFT may not use (8 atoms): 18 s on 4 vCPUs (AMD EPYC).", "r²SCAN+rVV10 single point, 6 runs (8 atoms): from 7 s (160 k-points, light settings) to 25 s (160 k-points, spin-polarised, light settings) on 4 vCPUs (AMD EPYC), summing to 95 s.", "r²SCAN+rVV10 single point, 5 runs: from 10 s (16 atoms, 80 k-points, spin-polarised, light settings) to 21 s (16 atoms, 120 k-points, spin-polarised, light settings) on 16 vCPUs, summing to 68 s.", "r²SCAN+rVV10 relaxation, 2 runs (8 atoms): 11 s (216 k-points, 6 steps) and 23 s (540 k-points, 5 steps) on 16 vCPUs (AMD EPYC).", "r²SCAN+rVV10 single point with band energies (8 atoms, 200 k-points, bands at 214 k-points): 16 s on 16 vCPUs (AMD EPYC).", "r²SCAN+rVV10 single point with density of states (8 atoms, 100 k-points, 800-point k-mesh for the density of states): 13 s on 16 vCPUs (AMD EPYC).", "r²SCAN+rVV10+SOC single point with density of states (8 atoms, 100 k-points, 800-point k-mesh for the density of states): 31 s on 16 vCPUs (AMD EPYC).", "Together these used 51 vCPU-minutes."]}}